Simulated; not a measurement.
{"formula": "NaLi3Ru2O6", "space_group": "C2/m", "property": "electric field gradients and quadrupole couplings", "method": {"name": "r²SCAN", "program": "dft", "known_error": "In our tests on 74 crystals, none a known magnet or with a U, 83 quadrupole couplings lay typically 10% from the measured ones, but small ones can be far off, and in four salts with nearly degenerate d orbitals Fe's Mössbauer splittings were mostly 1.6 to 3 times too large."}, "notes": ["The gradients are for atoms at rest. Vzz is the tensor's principal value of largest size. A coupling is the size of eQVzz/h, for the isotope's tabulated quadrupole moment Q (Stone, IAEA, INDC(NDS)-0833, 2021). A site's number counts its element's sites in the structure's order.", "The gradients are those of the magnetic state, whose order, uneven filling of the orbitals or slight distortion can give a site a gradient or an asymmetry that the structure's symmetry forbids. Where it makes a site's atoms differ, the largest is given. An NQR line leaves out the hyperfine field of that order, which would split it.", "The remaining notes are on the crystal's structure and ground state.", "Without a U, r²SCAN can turn an insulating oxide or halide with moments into a metal.", "r²SCAN can give a metal moments that are too large, or that the real one lacks, and can choose the wrong order."], "caution": "Some of these results are doubtful; see the notes after them.", "structure": {"cell": {"a": 5.041, "b": 8.952, "c": 5.311, "beta": 109.18}, "sites": [["Na", "2a", 0, 0, 0], ["Li", "2d", 0, 0.5, 0.5], ["Li", "4g", 0, 0.3366, 0], ["Ru", "4h", 0, 0.1713, 0.5], ["O", "4i", 0.2366, 0, 0.7094], ["O", "8j", 0.2552, 0.1779, 0.2668]], "relaxed_in": "r²SCAN", "starting_structure": "a calculated one, made by putting other elements into a structure from the Materials Project or the Crystallography Open Database and relaxing it with the learned potential PET-OMat"}, "values": {"sites": {"Na": {"Vzz_1e21_V_per_m2": -0.51, "asymmetry": 0.45, "Vzz_axis": "at 20° to its shortest bond (to O)", "isotope": "23Na", "quadrupole_coupling_size_MHz": 1.28, "highest_NQR_line_MHz": 0.662}, "Li1": {"Vzz_1e21_V_per_m2": -0.15, "asymmetry": 0.06, "isotope": "7Li", "quadrupole_coupling_size_MHz": 0.147, "highest_NQR_line_MHz": 0.073}, "Li2": {"Vzz_1e21_V_per_m2": 0.04}, "Ru": {"Vzz_1e21_V_per_m2": -5.5, "asymmetry": 0.26, "isotope": "101Ru", "quadrupole_coupling_size_MHz": 61.2, "highest_NQR_line_MHz": 18.1}, "O1": {"Vzz_1e21_V_per_m2": -7.29, "asymmetry": 0.37, "isotope": "17O", "quadrupole_coupling_size_MHz": 4.51, "highest_NQR_line_MHz": 1.32}, "O2": {"Vzz_1e21_V_per_m2": -5.73, "asymmetry": 0.59, "isotope": "17O", "quadrupole_coupling_size_MHz": 3.55, "highest_NQR_line_MHz": 1.01}}}, "ground_state": {"method": "r²SCAN", "program": "dft", "energy_above_hull_meV_per_atom": 17, "magnetic_order": "antiferromagnetic", "kind_of_order_is_decided_in_this_method": false}, "notes_on_the_results": {"notes": ["At Li1, Li2, Ru, O1 and O2, a coarser mesh of k-points may change the gradient by up to a quarter, or by 0.04 × 10²¹ V/m² where it is small.", "At Li2 the asymmetry comes out as 0.82, and 7Li's coupling and highest NQR line as 0.034 and 0.019 MHz. Only Vzz is given as a value, and it shows only that the gradient is near zero, since in a metal so small a one may be mostly the k-mesh's noise.", "Where the asymmetry is near 1, Vzz's sign and axis say little.", "The remaining notes are on the crystal's structure and ground state.", "The magnetic order is undecided, since the lowest states are too close to rank with confidence.", "The ground state leaves out spin–orbit coupling, which is strong on Ru, and can change or remove the moments, and with them the order and any gap."]}, "run_times": {"this_property": ["r²SCAN single point with electric field gradients, 2 runs (24 atoms, spin-polarised): 29 s (432 k-points) and 3.6 min (1,014 k-points) on 16 vCPUs."]}}